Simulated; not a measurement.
{"formula": "Ba3BiN", "space_group": "Pm-3m", "property": "refractive index and optical absorption", "method": {"name": "r²SCAN+rVV10 by independent particles, moved to HSE06's gap, without excitons, local fields, phonons or spin–orbit coupling", "program": "dft"}, "notes": ["The remaining notes are on the crystal's structure and ground state.", "Without spin–orbit coupling, the gap in r²SCAN+rVV10 of a compound of Pb, Bi or Po can be far wider than the real one, as it is in PbTe and Bi₂Te₃."], "caution": "Some of these results are doubtful; see the notes after them.", "structure": {"cell": {"a": 5.511}, "sites": [["Ba", "3c", 0, 0.5, 0.5], ["Bi", "1a", 0, 0, 0], ["N", "1b", 0.5, 0.5, 0.5]], "relaxed_in": "r²SCAN+rVV10", "starting_structure": "a calculated one from the Materials Project"}, "values": {"refractive_index_at_589_nm": null, "onset_of_direct_absorption_at_1_per_μm_eV": null}, "ground_state": {"method": "r²SCAN+rVV10", "program": "dft", "energy_above_hull_meV_per_atom": 62, "magnetic_order": "none"}, "notes_on_the_results": {"notes": ["The unshifted direct gap is under 0.15 eV. The dipoles grow as one over that gap, and a shift doesn't shrink them, so the absorption near the edge can be far too high. So none of the figures in these notes is given as a value.", "Optical spectrum by independent particles, in the DFT code with r²SCAN+rVV10, without excitons, local fields, phonons or spin–orbit coupling. Every transition is moved up by 0.45 eV, which makes the least direct gap 0.51 eV, as in HSE06. That is also its band gap.", "The transition across r²SCAN+rVV10's least direct gap, at Γ, is forbidden or nearly so: its Kane energy 2|p|²/m is under 0.01 eV. The first one at that point whose mean Kane energy is 1 eV or more lies 0.66 eV higher.", "Averaged over polarisations, absorption reaches 1 per μm (10⁴ cm⁻¹) at 1.15 eV, which is 0.64 eV above the band gap of 0.51 eV, and 10 per μm at 1.57 eV. At 589 nm (2.10 eV) it is 20 per μm. Direct absorption that is under 1 per μm, but can still matter in a thick piece, begins at the least direct gap of 0.51 eV.", "Up to 8 eV, the mean ε₂, smoothed by 0.1 eV, has peaks of 13 at 4.0 eV and 5.9 at 6.8 eV.", "With the ions held, the mean permittivity is 9.41 in the static limit, for a long-wave index of 3.07. At 589 nm the refractive index is 3.30. That photon's energy lies above the direct gap, so the index there is the real part of a complex one, and can change fast with the wavelength. The index doesn't rise from 656 nm to 486, where it is 3.38 and 3.11, so it has no Abbe number.", "Sunlight (AM1.5G) offers 66.4 mA/cm² above the band gap of 0.51 eV, of which a film 500 nm thick on a mirror, with no reflection at its front, absorbs 49.8. With only the radiative loss of a perfect absorber with that gap, the film's efficiency would be 11.3%.", "The shift exceeds the gap that it corrects, so the strength of the absorption near the edge is uncertain. With Bi, spin–orbit coupling could lower the edge by anything from almost nothing to about 1.2 eV, and no value from this spectrum is corrected for that. If p, d or f levels of Bi form a band edge, spin–orbit coupling mixes them, which can brighten a weak or forbidden transition, though not one that parity forbids.", "The remaining notes are on the crystal's structure and ground state.", "The crystal lies 62 meV per atom above another structure of this formula, one from the Materials Project in space group P6_3/mmc."], "on_the_method": {"known_error": "Our tests don't cover a spectrum that fails its checks."}}, "run_times": {"this_property": ["HSE06 single point with band energies, 2 runs (5 atoms, 5×5×5 k-mesh): 11 s (bands at 1 k-point) and 15 s (bands at 3 k-points) on 16 vCPUs (AMD EPYC).", "r²SCAN+rVV10 single point with independent-particle optics (5 atoms, 500 k-points, 70 bands, k·p interpolation between the k-points): 25 s on 4 vCPUs (AMD EPYC).", "r²SCAN+rVV10 single point with independent-particle optics (5 atoms, 500 k-points, 1 k-point for the optics, 23 empty bands): 13 s on 4 vCPUs (AMD EPYC).", "Together these used 9.5 vCPU-minutes."]}}